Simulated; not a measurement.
{"material": "amorphous SiO₂/largely crystalline HfO₂ with an oxide layer of W, at 3.6×10¹⁴ cations/cm²", "family": "thinner and thicker dipole layers between amorphous silica and largely crystalline hafnia", "design": {"dopant": "W", "codopant": null, "share": 50, "cations": 4}, "added_cations_1e14_per_cm2": {"W": 3.63}, "method": "Learned potentials made this structure. NEP89 quenched the two films, and PET-MAD relaxed them, and then, with every mass set to 25 u, melted the middle of the stack at 5000 K, held it at 3200 K for 4.5 ps, cooled it to 1400 K in 9 ps and then to 100 K, and relaxed it. r²SCAN at 500 eV (PAW, Γ point, dipole correction) then relaxed it for up to 12 steps, towards 0.12 eV/Å. Atoms tagged 0 stayed where the potentials put them, and those tagged 2 moved as one body. The undoped stacks' and crystalline oxides' values were calculated beforehand in the DFT code, with the same PAW files. A threshold shift is the vacuum step of a blank, which is the same stack with a layer of HfO₂, less this stack's. The blank's layer has as many cations as this one. What HSE06 adds to the blank is taken from a blank with eight. No cell was tested for whether bonds still join the silica to the hafnia.", "check_against_measurements": "At this dose the method failed its check. With La, Al and Y, mean shifts from the blank were 0.165 V off, where predicting no shift gives 0.166, though the three came out in the measured order. From the stack with no layer, which wasn't the check's zero, they were 0.05 V off. The measured values were interpolated or scaled from other doses, and the other elements and quantities are unchecked at this one. No measured shift was compared for W.", "limits": "There is no silicon channel, gate metal or fixed charge, and the layer was put at the interface by hand. The potentials have no explicit long-range electrostatics. PET-MAD's energies favour large dipoles more than r²SCAN's do, so it probably exaggerates differences between layers. The slab's free faces can set its gap. The melt's height is fixed by an assumed volume for each oxide, which the added thickness mostly repeats.", "note": "This is one small glass. Its step scatters from glass to glass by 0.6 to 1.2 V, depending on the layer, so only the mean of many is a prediction. A state's shares are as the DFT code divides it among the atoms, and another division would give other shares.", "zero_of_the_shifts": "The blank only adds HfO₂ to HfO₂, which should shift nothing, yet its vacuum step lies 0.21 ± 0.05 V from that of the stack with no layer, for an unknown cause. So the zero of these shifts is unsure by about that much, and those from the blank were mostly more negative than the measured ones. This layer's mean shift is negative from the blank and positive from the stack with no layer, so the calculation doesn't show which way it moves a threshold.", "threshold_shift_of_all_cells_V": {"mean": -0.189, "standard_error": 0.075, "cells": 126, "mean_from_the_stack_with_no_layer": 0.023}, "r2SCAN": {"vacuum_step_hafnia_less_silica_eV": 0.696, "slab_gap_eV": 2.458, "highest_filled_state_shares": {"O": 0.96, "Si": 0.0, "Hf": 0.04, "W": 0.0}, "lowest_empty_state_shares": {"O": 0.42, "Si": 0.02, "Hf": 0.01, "W": 0.55}, "threshold_shift_V": -2.143, "largest_force_left_eV_per_angstrom": 0.09, "dopants": {"W": {"effective_coordination_number": 3.81, "oxygen_bond_angstrom": 1.776, "share_of_its_oxygens_on_Si": 0.31, "share_of_its_oxygens_on_Hf": 0.44}}, "Si_O_Si_bridges": 45, "oxygens_on_one_Si": 6, "O_O_bonds": 0}, "structure_from_the_learned_potentials": {"cell_angstrom": [10.5, 10.5, 29.0], "elements": "O Si O O O O Si O O O Si O O Si O O Si Si Si O O Si O O O Si Si O Si O O O Si O O Si Si O O Si O Si O Si O O O O Si Si O O Si O O Si O O Si O O O O O O O Si O O O Si O O O Hf O O O O O Hf O O Hf O O Hf O O O Hf O O O Hf O O O Hf O Hf O O O O O O O O O O O Hf O O Hf Hf Hf O O Hf O O Hf Hf Hf Hf Hf Hf Hf O O O Hf Hf Hf O O O O O O Hf O W O O O O W O W O O O O O O O W", "tags": "0100100010110011011101001011001101001001100010000001001000010111011011111122122211121122122121122121112221121222221121222221212221111111211112121111111111111111", "positions_angstrom": [[7.891, 5.193, 6.542], [9.324, 1.791, 10.688], [6.822, 0.282, 8.272], [1.609, 0.13, 8.222], [2.119, 1.181, 10.393], [0.536, 1.276, 6.101], [8.693, 3.921, 7.206], [8.406, 7.182, 8.243], [4.57, 0.876, 11.931], [0.491, 7.145, 8.136], [8.85, 4.657, 10.326], [7.827, 1.706, 10.086], [2.058, 3.404, 5.592], [9.74, 7.282, 9.182], [9.674, 6.086, 10.317], [6.487, 9.325, 10.658], [4.563, 2.6, 8.481], [2.704, 8.21, 11.513], [3.275, 5.353, 11.863], [7.31, 4.911, 10.804], [5.439, 8.671, 7.975], [10.234, 9.388, 11.443], [3.94, 5.146, 5.454], [1.858, 6.798, 5.863], [3.032, 5.283, 10.242], [4.308, 0.776, 6.152], [6.057, 5.863, 11.156], [1.33, 9.082, 11.687], [6.03, 9.64, 9.126], [7.02, 7.79, 6.069], [4.344, 0.036, 14.651], [2.034, 8.549, 14.897], [7.302, 1.797, 8.538], [9.815, 8.688, 10.02], [4.41, 7.724, 5.708], [0.564, 7.515, 6.539], [6.004, 0.196, 14.546], [9.622, 7.086, 5.912], [4.414, 2.258, 5.403], [3.754, 1.083, 10.538], [9.783, 0.469, 11.564], [1.221, 1.483, 9.025], [6.127, 2.892, 8.578], [3.434, 6.524, 6.189], [4.89, 5.196, 12.064], [3.928, 3.719, 7.526], [5.436, 10.142, 5.795], [4.317, 1.161, 7.744], [8.194, 6.815, 6.663], [3.628, 3.622, 5.937], [8.135, 2.38, 7.254], [4.064, 8.896, 12.097], [0.884, 2.815, 6.521], [3.536, 6.479, 7.799], [10.179, 1.57, 9.341], [1.424, 10.497, 6.601], [8.848, 4.271, 8.767], [2.868, 0.084, 5.864], [5.616, 8.594, 6.358], [9.51, 3.373, 11.124], [0.703, 9.109, 6.282], [6.704, 7.059, 12.1], [2.568, 4.31, 12.886], [4.546, 10.336, 9.774], [10.112, 3.799, 6.433], [4.082, 2.57, 9.994], [3.711, 6.518, 9.383], [1.507, 2.741, 8.038], [5.303, 6.489, 9.849], [9.357, 8.639, 12.624], [5.342, 9.892, 11.804], [2.978, 7.864, 9.946], [4.632, 0.664, 18.035], [5.97, 5.689, 16.733], [10.065, 0.613, 22.067], [8.317, 9.997, 21.78], [9.519, 6.566, 16.823], [6.565, 9.675, 23.592], [8.316, 7.273, 21.588], [8.313, 2.023, 21.581], [9.99, 5.139, 18.289], [0.898, 6.105, 14.786], [9.577, 3.283, 19.074], [4.814, 8.527, 23.169], [10.364, 6.169, 19.869], [6.71, 8.357, 18.061], [1.314, 8.529, 23.173], [1.314, 4.75, 21.783], [3.0, 3.327, 19.659], [4.814, 9.998, 21.778], [8.314, 3.274, 23.167], [4.711, 7.558, 14.641], [8.315, 4.748, 21.781], [1.534, 6.366, 17.681], [7.416, 6.915, 16.981], [3.066, 1.982, 23.536], [3.069, 7.233, 23.545], [7.932, 5.452, 18.391], [6.564, 5.862, 22.072], [1.182, 3.873, 18.043], [10.188, 10.456, 17.374], [8.09, 4.005, 16.017], [4.812, 4.75, 21.781], [6.561, 7.234, 23.54], [6.564, 1.982, 23.534], [2.983, 5.966, 19.799], [7.194, 1.987, 17.422], [4.811, 7.274, 21.585], [2.96, 0.93, 19.968], [4.812, 2.023, 21.581], [10.061, 1.981, 23.54], [1.314, 9.998, 21.78], [3.064, 0.613, 22.066], [1.311, 7.276, 21.59], [2.984, 8.763, 19.77], [8.23, 1.827, 19.467], [8.316, 8.526, 23.171], [2.98, 4.729, 18.176], [3.063, 9.675, 23.593], [1.311, 2.026, 21.583], [4.813, 3.274, 23.166], [10.066, 9.673, 23.596], [10.062, 7.231, 23.549], [1.619, 7.391, 19.526], [10.064, 5.864, 22.074], [1.167, 2.306, 19.447], [1.313, 3.276, 23.169], [6.566, 0.611, 22.065], [3.063, 5.864, 22.073], [0.631, 7.606, 16.253], [4.679, 3.598, 17.885], [1.412, 1.007, 17.854], [6.462, 0.711, 19.876], [6.651, 4.016, 17.673], [6.505, 10.292, 17.857], [4.768, 2.207, 19.472], [6.564, 4.422, 23.594], [6.601, 3.275, 19.596], [1.044, 8.884, 17.981], [10.143, 0.94, 19.936], [8.921, 2.653, 13.762], [10.064, 4.422, 23.597], [2.89, 10.131, 18.439], [3.062, 4.422, 23.596], [8.237, 2.368, 15.294], [9.532, 1.397, 16.092], [8.479, 0.004, 18.325], [3.053, 4.719, 15.947], [2.639, 6.794, 12.315], [8.153, 7.346, 13.21], [0.874, 3.3, 15.017], [1.873, 4.616, 14.634], [6.335, 9.931, 13.125], [6.539, 9.951, 15.852], [7.682, 7.488, 14.894], [8.988, 5.876, 13.134], [9.945, 9.146, 15.957], [3.814, 8.838, 16.993], [6.573, 1.706, 14.624], [3.763, 8.852, 15.219]]}, "structure_after_r2SCAN": {"cell_angstrom": [10.5, 10.5, 29.0], "elements": "O Si O O O O Si O O O Si O O Si O O Si Si Si O O Si O O O Si Si O Si O O O Si O O Si Si O O Si O Si O Si O O O O Si Si O O Si O O Si O O Si O O O O O O O Si O O O Si O O O Hf O O O O O Hf O O Hf O O Hf O O O Hf O O O Hf O O O Hf O Hf O O O O O O O O O O O Hf O O Hf Hf Hf O O Hf O O Hf Hf Hf Hf Hf Hf Hf O O O Hf Hf Hf O O O O O O Hf O W O O O O W O W O O O O O O O W", "tags": "0100100010110011011101001011001101001001100010000001001000010111011011111122122211121122122121122121112221121222221121222221212221111111211112121111111111111111", "positions_angstrom": [[7.891, 5.193, 6.542], [9.322, 1.781, 10.721], [6.822, 0.282, 8.272], [1.609, 0.13, 8.222], [2.133, 1.162, 10.378], [0.536, 1.276, 6.101], [8.693, 3.921, 7.206], [8.406, 7.182, 8.243], [4.556, 0.746, 11.919], [0.491, 7.145, 8.136], [8.851, 4.65, 10.331], [7.836, 1.7, 10.079], [2.058, 3.404, 5.592], [9.74, 7.282, 9.182], [9.682, 6.075, 10.297], [6.46, 9.29, 10.651], [4.563, 2.6, 8.481], [2.644, 8.098, 11.502], [3.261, 5.235, 11.807], [7.298, 4.886, 10.764], [5.439, 8.671, 7.975], [10.205, 9.348, 11.464], [3.94, 5.146, 5.454], [1.858, 6.798, 5.863], [3.037, 5.194, 10.178], [4.308, 0.776, 6.152], [6.038, 5.819, 11.135], [1.29, 8.99, 11.713], [6.03, 9.64, 9.126], [7.02, 7.79, 6.069], [4.2, -0.317, 14.631], [1.958, 8.137, 14.832], [7.302, 1.797, 8.538], [9.797, 8.681, 10.015], [4.41, 7.724, 5.708], [0.564, 7.515, 6.539], [5.848, -0.104, 14.599], [9.622, 7.086, 5.912], [4.414, 2.258, 5.403], [3.766, 1.019, 10.523], [9.799, 0.434, 11.539], [1.221, 1.483, 9.025], [6.127, 2.892, 8.578], [3.434, 6.524, 6.189], [4.878, 5.12, 12.017], [3.928, 3.719, 7.526], [5.436, 10.142, 5.795], [4.317, 1.161, 7.744], [8.194, 6.815, 6.663], [3.628, 3.622, 5.937], [8.135, 2.38, 7.254], [4.027, 8.763, 12.042], [0.884, 2.815, 6.521], [3.536, 6.479, 7.799], [10.189, 1.606, 9.363], [1.424, 10.497, 6.601], [8.848, 4.271, 8.767], [2.868, 0.084, 5.864], [5.616, 8.594, 6.358], [9.499, 3.372, 11.143], [0.703, 9.109, 6.282], [6.685, 7.013, 12.069], [2.569, 4.111, 12.73], [4.528, 10.302, 9.705], [10.112, 3.799, 6.433], [4.114, 2.516, 10.003], [3.692, 6.473, 9.38], [1.507, 2.741, 8.038], [5.283, 6.464, 9.835], [9.282, 8.617, 12.614], [5.312, 9.759, 11.829], [2.904, 7.789, 9.927], [4.524, 0.189, 17.945], [5.916, 5.214, 16.552], [9.948, 0.113, 21.945], [8.201, 9.497, 21.658], [9.422, 6.124, 16.72], [6.449, 9.175, 23.47], [8.199, 6.773, 21.466], [8.196, 1.523, 21.459], [9.887, 4.654, 18.158], [0.818, 5.654, 14.691], [9.503, 2.816, 19.028], [4.698, 8.027, 23.047], [10.256, 5.672, 19.732], [6.562, 7.827, 18.014], [1.197, 8.029, 23.051], [1.197, 4.25, 21.661], [2.869, 2.851, 19.539], [4.697, 9.498, 21.656], [8.197, 2.774, 23.045], [4.629, 7.187, 14.504], [8.198, 4.248, 21.659], [1.444, 5.898, 17.557], [7.33, 6.436, 16.906], [2.949, 1.482, 23.414], [2.952, 6.733, 23.423], [7.825, 4.973, 18.287], [6.448, 5.362, 21.95], [1.065, 3.388, 17.894], [10.086, 9.998, 17.304], [8.136, 3.604, 15.936], [4.695, 4.25, 21.66], [6.444, 6.734, 23.418], [6.447, 1.482, 23.413], [2.869, 5.485, 19.678], [7.16, 1.592, 17.292], [4.694, 6.774, 21.463], [2.844, 0.455, 19.852], [4.695, 1.524, 21.459], [9.944, 1.481, 23.418], [1.197, 9.499, 21.658], [2.947, 0.113, 21.944], [1.194, 6.776, 21.468], [2.879, 8.281, 19.655], [8.13, 1.366, 19.355], [8.199, 8.026, 23.049], [2.856, 4.249, 18.065], [2.946, 9.175, 23.471], [1.194, 1.526, 21.461], [4.696, 2.774, 23.045], [9.949, 9.173, 23.474], [9.945, 6.731, 23.427], [1.512, 6.909, 19.425], [9.947, 5.364, 21.953], [1.044, 1.836, 19.333], [1.196, 2.776, 23.047], [6.449, 0.111, 21.943], [2.946, 5.364, 21.952], [0.536, 7.16, 16.164], [4.57, 3.14, 17.785], [1.316, 0.542, 17.733], [6.357, 0.24, 19.754], [6.535, 3.551, 17.564], [6.377, 9.745, 17.847], [4.639, 1.738, 19.37], [6.447, 3.922, 23.472], [6.485, 2.798, 19.476], [0.916, 8.412, 17.899], [10.036, 0.423, 19.766], [8.704, 2.106, 13.652], [9.947, 3.922, 23.475], [2.774, 9.657, 18.342], [2.946, 3.922, 23.474], [8.153, 1.944, 15.27], [9.472, 0.971, 16.021], [8.336, -0.461, 18.181], [2.951, 4.227, 15.826], [2.588, 6.659, 12.261], [8.12, 7.273, 13.199], [0.817, 2.827, 14.683], [1.811, 4.191, 14.482], [6.272, 9.711, 13.151], [6.394, 9.545, 15.823], [7.593, 7.231, 14.865], [8.986, 5.834, 13.011], [9.87, 8.708, 15.85], [3.752, 8.348, 16.92], [6.384, 1.405, 14.706], [3.681, 8.451, 15.151]]}, "run_times": ["melt and quench of 2 cells with the learned potential PET-MAD, 64 runs (160 atoms): 2,167 to 4,503 s each on 4 vCPUs (AMD EPYC, Intel Xeon).", "r²SCAN relaxation, 128 runs (160 atoms): 120 to 863 s each on 16 vCPUs (AMD EPYC, Intel Xeon).", "HSE06 single point, 4 runs (160 atoms): 440 to 1,287 s each on 16 vCPUs (AMD EPYC, Intel Xeon)."]}